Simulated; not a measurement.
{"formula": "Sr2Cu5Al5", "space_group": "Amm2", "property": "Bader charges", "method": {"name": "r²SCAN, with Bader's analysis of the density", "program": "our DFT code", "known_error": "In our tests on over 100 crystals, our DFT code's and VASP's mean charges of an element differed by 0.01 e in the median, and by about 0.3 e at most, in perchlorates, where our DFT code's match a calculation with all the electrons."}, "notes": ["Sites are numbered by element in the order of the structure's list, and are given only where an element's atoms differ by 0.05 e or more.", "A Bader charge is not an oxidation state: in a salt it's usually smaller, and in an alloy it also counts how the atoms share the space.", "Our own script averages the atoms' charges, and gives any maximum of the density on a bond between two like atoms of a non-metal or metalloid to those atoms.", "Electrons between the atoms, as in an electride, count as an atom's unless the density has a maximum there."], "values": {"mean_charges_e": {"Sr": 1.36, "Cu": -1.51, "Al": 0.96}, "charges_of_unlike_sites_e": {"Cu1": -1.12, "Cu2": -1.37, "Cu3": -1.84, "Al1": 0.29, "Al2": 1.13}, "mean_basin_volumes_Å3": {"Sr": 19.9, "Cu": 23.5, "Al": 12.4}}, "structure": {"cell": {"a": 5.258, "b": 10.307, "c": 8.087}, "sites": [["Sr", "2a", 0, 0, 0], ["Sr", "2b", 0.5, 0, 0.3513], ["Cu", "2a", 0, 0, 0.602], ["Cu", "4d", 0, 0.1935, 0.3963], ["Cu", "4e", 0.5, 0.197, 0.9355], ["Al", "2b", 0.5, 0, 0.7647], ["Al", "8f", 0.2469, 0.2099, 0.6647]], "relaxed_in": "r²SCAN", "starting_structure": "a calculated one, made by putting other elements into a structure from the Materials Project or the Crystallography Open Database and relaxing it with the learned potential PET-OMat"}, "ground_state": {"method": "r²SCAN", "program": "our DFT code", "energy_above_hull_meV_per_atom": 40, "magnetic_order": "none"}, "run_times": {"this_property": ["Our DFT code, r²SCAN single point with Bader charges (12 atoms, 420 k-points): 26 s on 16 vCPUs (AMD EPYC)."]}}